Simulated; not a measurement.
{"formula": "Y5HfZn6", "space_group": "Immm", "property": "orbital make-up of the electronic states", "method": {"name": "r²SCAN, with Löwdin's projections of the states", "program": "our DFT code", "known_error": "In our tests on 61 crystals, our DFT code and VASP agreed within 0.05 eV on a centre and 1 point on a share nine times in ten, but another choice of orbitals often changes a share by 10 to 60% of itself, and typically moves a centre by 0.1 eV, or by 0.3 for an early metal's d and 0.7 for a metal's p."}, "notes": ["Our DFT code projects the states on free atoms' orbitals, made orthogonal by Löwdin's method, and our own script averages over energy, so counts and shares are approximate.", "A shell's centre is the mean energy of the middle 80% of its filled states, over all its element's atoms, and its marks are the means around their 10% and 90% points. Its count includes its share of the bonds, so a formally empty shell has one too.", "In our tests against measurement (in arXiv:1505.05245 and arXiv:2007.11150), r²SCAN put the d states of Zn and Cd 1.6 to 3.2 eV too high.", "Energies are from the Fermi level, and states are counted down to −17 eV. A shell may have gaps between its marks, so its centre is a mean and needn't be a level. Weight in a distant band can pull a mark far out, and the centre too.", "Densities of states are of both spins, and are converged to about 5%, except beside narrow peaks and in dips. Those at the Fermi level are averaged over about 0.1 eV, so beside a steep edge they take in its tail.", "The rest of the states lies in shells that aren't named, such as most elements' outer s, or in no orbital, as between the atoms. Most metals' empty p shells aren't projected on, so their neighbours' counts and shares take in part of that weight.", "The d shell of Y is wide enough to take in part of the neighbours' states, so its weight in the filled states and at the Fermi level can be too high.", "These states are calculated without spin–orbit coupling, which would split Hf 5d."], "caution": "The crystal's structure or ground state is in some doubt; see the notes after the results.", "structure": {"cell": {"a": 4.969, "b": 6.981, "c": 14.958}, "sites": [["Y", "2a", 0, 0, 0], ["Y", "4i", 0, 0, 0.3244], ["Y", "4j", 0.5, 0, 0.162], ["Hf", "2d", 0.5, 0, 0.5], ["Zn", "4h", 0, 0.2164, 0.5], ["Zn", "8l", 0, 0.2693, 0.158]], "relaxed_in": "r²SCAN", "starting_structure": "a calculated one from the Alexandria database"}, "values": {"filled_shells": {"Y 4d": {"electrons_per_atom": 2.5, "centre_eV": -1.77, "lower_mark_eV": -4.8, "upper_mark_eV": -0.2}, "Hf 5d": {"electrons_per_atom": 3.5, "centre_eV": -1.69, "lower_mark_eV": -4.8, "upper_mark_eV": -0.2}, "Zn 3d": {"electrons_per_atom": 9.9, "centre_eV": -7.21, "lower_mark_eV": -7.3, "upper_mark_eV": -7.1}}, "states_at_the_fermi_level_per_eV_per_atom": 0.7, "mean_states_per_eV_per_atom_in_ranges_from_the_fermi_level": {"−1.5 to 0 eV": 0.68, "−0.3 to 0 eV": 0.77, "0 to 0.3 eV": 0.76, "0 to 1.5 eV": 0.69}, "shares_at_the_fermi_level_percent": {"Y 4d": 64, "Hf 5d": 14, "Zn 3d": 1, "the rest": 20}, "states_at_the_fermi_level_per_eV_per_atom_of_its_element": {"Y 4d": 1.08, "Hf 5d": 1.21, "Zn 3d": 0.019}}, "ground_state": {"method": "r²SCAN", "program": "our DFT code", "energy_above_hull_meV_per_atom": 39, "magnetic_order": "ferromagnetic", "kind_of_order_is_decided_in_this_method": false}, "notes_on_the_results": {"notes": ["Within 1.5 eV of the Fermi level the density of states, per eV and atom and averaged over about 0.1 eV, is highest (1.13) at +1.35 eV. Within 1.5 eV of the Fermi level it is lowest (0.29) at +0.75 eV.", "The remaining notes are on the crystal's structure and ground state.", "The magnetic order is undecided, since no order with opposed spins was tried. DFT often gives a metal weak moments that the real one lacks, so this one's may not be real.", "The moments vanish in a run with spin–orbit coupling, so the magnetic order that is given may exist only without it."]}, "run_times": {"this_property": ["Our DFT code, r²SCAN single point with density of states, 2 runs (12 atoms, 14×14×14 k-mesh for the density of states, spin-polarised): 2.6 min (8×8×8 k-mesh) and 6.0 min (12×12×12 k-mesh) on 16 vCPUs (AMD EPYC)."]}}